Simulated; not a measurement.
{"formula": "Ba8AsP3Cl4", "space_group": "R-3m", "property": "relaxed structure and formation energy", "method": {"name": "r²SCAN+rVV10", "program": "dft"}, "notes": ["A learned potential took the relaxation's first steps, and DFT finished it. No distortion of lower symmetry was looked for, except any that an order of spins or orbitals brings, so the crystal may be unstable against one.", "The hull is built from a list of measured and predicted phases of these elements, in the same method. Most of those were relaxed by a learned potential and then loosely by DFT, which in a few left the potential's cell as it was.", "A label such as Ba1 counts that element's sites, in the structure's order.", "The formation energy is relative to bcc Ba, grey As, black P (measured enthalpies usually start from red P or else from white P, which lies higher) and Cl₂ molecules.", "Our list of phases has no other structure of this formula, so none was compared.", "The gap in r²SCAN+rVV10 is typically 20 to 30% too narrow, by our tests."], "caution": "Some of these results are doubtful; see the notes after them.", "structure": {"cell": {"a": 9.329, "c": 22.331}, "sites": [["Ba", "6c", 0, 0, 0.2578], ["Ba", "18h", 0.1651, 0.8349, 0.5907], ["As", "3a", 0, 0, 0], ["P", "9e", 0.5, 0, 0], ["Cl", "3b", 0, 0, 0.5], ["Cl", "9d", 0.5, 0, 0.5]], "relaxed_in": "r²SCAN+rVV10", "before_relaxation": {"source": "a calculated one from the Alexandria database", "space_group": "R-3m", "cell": {"a": 9.382, "c": 23.125}, "sites": [["Ba", "6c", 0, 0, 0.2596], ["Ba", "18h", 0.1645, 0.8355, 0.5922], ["As", "3a", 0, 0, 0], ["P", "9e", 0.5, 0, 0], ["Cl", "3b", 0, 0, 0.5], ["Cl", "9d", 0.5, 0, 0.5]]}}, "values": {"formation_energy_eV_per_atom": -2.005, "energy_above_hull_meV_per_atom": 1, "cohesive_energy_eV_per_atom": 4.3, "band_gap_eV": 1.29, "density_g_per_cm3": 4.17, "volume_Å3_per_atom": 35.07, "magnetic_order": "none", "dimensions_of_bonding": 3, "is_polar": false, "nearest_neighbours_Å": {"Ba–P": 3.17, "Ba–As": 3.21, "Ba–Cl": 3.35}, "neighbours": {"Ba1": "3 P at 3.18 Å and 3 Cl at 3.38 Å [BaP₃Cl₃ octahedron, angles 87 to 94°]", "Ba2": "2 P at 3.17 Å, 1 As at 3.21 Å and 3 Cl (1 at 3.35 and 2 at 3.38 Å) [BaP₂AsCl₃ octahedron, angles 87 to 95°]", "As": "6 Ba at 3.21 Å", "P": "6 Ba (4 at 3.17 and 2 at 3.18 Å)", "Cl1": "6 Ba at 3.35 Å", "Cl2": "6 Ba at 3.38 Å"}, "lowest_mixture_of_other_formulas": [{"formula": "Ba2PCl", "space_group": "R-3m", "share_of_atoms": 0.75, "formation_energy_eV_per_atom": -1.997, "structure_is_from": "the Materials Project"}, {"formula": "Ba2AsCl", "space_group": "R-3m", "share_of_atoms": 0.25, "formation_energy_eV_per_atom": -2.033, "structure_is_by_analogy": true}], "energy_above_that_mixture_meV_per_atom": 1}, "notes_on_the_results": {"notes": ["Through its 3 P and 3 Cl, Ba1 shares edges with 12 Ba, and corners with 6 Ba (Ba–P/Cl–Ba 180°). Through its 1 As, 2 P and 3 Cl, Ba2 shares edges with 12 Ba, and corners with 6 Ba (Ba–P/As/Cl–Ba 180°).", "No moments survive from a start with parallel spins.", "Whether the band gap is direct is left open, since the calculated cell is nearly 4 copies of a smaller one, whose bands it folds together."], "on_the_method": {"known_error": "On compounds with a large volume per atom in our tests, it missed measured formation enthalpies by 0.06 eV per atom and volumes by 1.7% on average. Its competing phases and elements may have used any of our builds. Put on one zero, their energies agreed within 0.13 meV per atom in nine of ten, but about one magnetic run in fifty ended in another state."}}, "run_times": {"relaxation_and_ground_state": ["The learned potential PET-MAD, first guess at the structure, which DFT may not use (16 atoms): 15 s on 4 vCPUs (AMD EPYC).", "r²SCAN+rVV10 single point (16 atoms, 16 k-points, spin-polarised): 16 s on 4 vCPUs (Intel Xeon).", "r²SCAN+rVV10 relaxation, 2 runs (16 atoms): 5 s (4×4×4 k-mesh, 2 steps) and 6 s (16 k-points, 6 steps) on 16 vCPUs (AMD EPYC).", "r²SCAN+rVV10 single point with band energies (16 atoms, 16 k-points, bands at 30 k-points): 6 s on 16 vCPUs (AMD EPYC).", "r²SCAN+rVV10 single point with band energies (16 atoms, 16 k-points, bands at 11 k-points): 24 s on 4 vCPUs (Intel Xeon).", "Together these used 8.2 vCPU-minutes."]}}